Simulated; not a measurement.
{"step": "CH3N(CH2)CHCN(CH2)CH3* → CH3N(CH2)CCHN(CH2)CH2* + H*", "face": "δ-Ni₂Si(100)", "about": "Part of a network of reactions for the thermal atomic layer deposition of Ni2Si on itself. The slab was cut from the crystal at rev-vdW-DF2's lattice (a = 5.016, b = 3.715, c = 7.040 Å), and is 6.9 Å thick, with its lowest 44% of atoms held and Ni outermost. In rev-vdW-DF2 it had the lowest surface energy, by only 1 to 3%, of 57 endings of 9 low-index faces that aren't polar, each in its smallest cell, at chemical potentials midway between those of the film's equilibria with its two neighbouring solids. In rev-vdW-DF2's tests of this slab with Cl, CO and an adatom, a finer k-mesh than the energies' moved an energy of adsorption by up to 0.007 eV (0.5%), a wider cell (where the site was the same) by 0.009 eV (0.7%), and more held layers by 0.07 eV (5.0%), where the percentages are of those energies' mean size. The film is taken to be this form of the crystal, though it may grow in another, or be amorphous.", "method": "Plane-wave PAW DFT in our DFT code. rev-vdW-DF2 made the structures and vibrations, from starts that learned potentials proposed, and r²SCAN+rVV10, optB88-vdW and RPBE are single points on those structures. optB88-vdW is close kin to rev-vdW-DF2, so their agreement shows little, and RPBE has no dispersion, so it binds large fragments too weakly. A star marks what is adsorbed. Each fragment is alone in its cell on a clean face, where a film that grows is crowded and rough. Energies are electronic, with no zero-point energy unless they say so. The slab is Ni48Si24, with its lowest 32 atoms held, in a cell of 1.05 nm² by 25 Å, with a dipole correction. Its k-mesh is 2×2 shifted for structures and 3×3 for energies, which are extrapolated from a Gaussian smearing of 0.2 eV. Each energy had a search for lower electronic states. rev-vdW-DF2's also tested for a magnet, and the other methods have spin only where it found one. Wavenumbers are with the slab held still, so by the reduced mass the stretch of a bond to one of its atoms is too low, by up to about half where that atom is much the lighter. Reactants and products are each at their lowest found, and apart, from runs that aren't among those timed here. Atoms count as bonded within 1.22 times the sum of their covalent radii plus 0.1 Å, and hollows of different stacking aren't told apart.", "search": "The learned potential PET-MAD began 18 scans and 40 guesses with the bonds half made, and refined the lowest, which it also tried at 24 other places. Another learned potential climbed from 32 copies of the lowest tops. DFT tried 4 of the lowest paths, and a lower one may exist. Moves between sites and conformers are taken to be faster than the step. One calculator jumped between all these structures, which is the likely cause of any warning on its trajectory's energy.", "known_errors": ["Against 15 barriers of small molecules on Ru, Rh, Ir and NiAl, derived from measurements (three are those of functionals that match molecular beams, one of them RPBE), the mean absolute error was 0.41 eV (46% of the mean size) in rev-vdW-DF2, 0.50 (55%) in r²SCAN+rVV10, 0.35 (39%) in optB88-vdW and 0.16 (18%) in RPBE. On average rev-vdW-DF2 put the 7 from the gas 0.56 eV (77%) too low, the 5 splittings on the surface 0.29 eV (31%) too low and the 3 recombinations 0.28 eV (22%) too high. In rev-vdW-DF2, 29 differences between them of over 0.2 eV (0.87 on average) were 58% off, and 86% had the right sign. So rev-vdW-DF2 missed our pass mark (0.2 eV and 25%, with differences under 50% off and 85% right in sign). RPBE met it. Trends between faces are barely tested. No measured case had a halogen, a precursor or a large ligand, or was on Mo or a silicide.", "A random 162 steps were searched again on PET-MAD alone, about three times as hard and from another seed. In rev-vdW-DF2 its top was over 0.1 eV lower (about 14% of a typical barrier) in 24, and that much higher in 11. Only 10 of the lower ones were converged saddles that lead to the products, and those were at most 0.5 eV lower.", "As a test of the program alone, VASP made r²SCAN+rVV10 single points on the same structures for 1099 steps of smaller fragments without spin. Its barriers differed from our DFT code's by a mean 0.004 eV (0.6% of their mean size), and by at most 0.03."], "outcome": "The top is a saddle that was converged on DFT's forces, with a negative curvature along its mode. DFT relaxations from its two sides gave the structures before and after it. Those could stop at 0.05 eV/Å, so either may be a shelf and no true minimum.", "top_above_the_reactants_eV": {"rev-vdW-DF2": 0.99, "r²SCAN+rVV10": 1.01, "optB88-vdW": 1.01, "RPBE": 1.08, "range": "0.09 eV, 9% of their mean size (0.02 eV without RPBE)"}, "reaction_energy_eV": {"rev-vdW-DF2": 0.27, "r²SCAN+rVV10": 0.23, "optB88-vdW": 0.37, "RPBE": 0.44, "range": "0.21 eV, 64% of their mean size (0.14 eV without RPBE)", "signs": "agree"}, "rates": {"about": "By transition-state theory, at kT/h over the highest in free energy of the top and the two sides, with no tunnelling, diffusion or count of equivalent paths. Where two fragments meet, a constant is per site, and is to be multiplied by both coverages. The adsorbate's atoms vibrate harmonically on a rigid slab, with imaginary modes and those under 50 cm⁻¹ raised to that, which understates the entropy of what is loosely bound.", "°C": [200, 300, 400], "forward": {"rev-vdW-DF2_zero_point_change_to_the_top_eV": -0.15, "rev-vdW-DF2_prefactor_over_the_top_at_300_°C_per_s": "9.1e+11", "log10_rate_constant_per_s": {"rev-vdW-DF2": [3.0, 4.6, 5.7], "r²SCAN+rVV10": [2.7, 4.4, 5.5], "optB88-vdW": [2.8, 4.4, 5.6], "RPBE": [2.0, 3.8, 5.0], "range": [1.0, 0.8, 0.7], "range_without_RPBE": [0.3, 0.2, 0.2]}}, "backward": {"rev-vdW-DF2_zero_point_change_to_the_top_eV": 0.0, "rev-vdW-DF2_prefactor_over_the_top_at_300_°C_per_s": "4.6e+12", "log10_rate_constant_per_s": {"rev-vdW-DF2": [5.0, 6.4, 7.3], "r²SCAN+rVV10": [4.3, 5.8, 6.8], "optB88-vdW": [5.9, 7.1, 8.0], "RPBE": [5.9, 7.1, 7.9], "range": [1.6, 1.3, 1.2], "range_without_RPBE": [1.6, 1.3, 1.2]}}}, "in_rev-vdW-DF2": {"apart": {"CH3N(CH2)CHCN(CH2)CH3*": "C to 1 Ni (×3); C to 2 Ni", "CH3N(CH2)CCHN(CH2)CH2*": "C to 1 Ni (×4); C to 2 Ni", "H*": "H to 2 Ni"}, "along_the_path": {"before": {"eV_against_the_top_on_the_structures_mesh": -0.98, "parting_C16–H19_Å": 1.12, "bonded": "C to 1 Ni (×3); C to 2 Ni"}, "top": {"eV_against_the_top_on_the_structures_mesh": 0.0, "parting_C16–H19_Å": 2.05, "bonded": "C to 1 Ni (×3); C to 2 Ni; H to 1 Ni and 1 Si"}, "after": {"eV_against_the_top_on_the_structures_mesh": 0.0, "parting_C16–H19_Å": 2.17, "bonded": "C to 1 Ni (×3); C to 2 Ni; H to 1 Ni and 1 Si"}}, "at_the_top": {"bonds_to_the_slab_Å": {"C1–Ni(s)": [2.01], "C9–Ni(s)": [1.91, 2.32], "C10–Ni(s)": [2.08], "C13–Ni(s)": [2.04], "H19–Ni(s)": [1.6], "H19–Si(s)": [1.78]}, "own_bonds_Å": {"C1–N4": 1.43, "N4–C5": 1.47, "N4–C9": 1.37, "C9–C10": 1.44, "C10–N12": 1.45, "N12–C13": 1.45, "N12–C16": 1.32}, "bader_charge_e": -0.66, "bader_charges_e": {"C1": 0.19, "N4": -1.08, "C5": 0.32, "C9": 0.22, "C10": 0.18, "N12": -1.12, "C13": 0.13, "C16": 0.49}, "work_function_eV": {"clean": 4.95, "with_it": 3.81}, "d_band_centre_of_the_bonded_atoms_when_clean_eV": -1.45, "largest_move_of_a_slab_atom_Å": 0.47, "wavenumbers_cm-1": "96i 80 102 115 130 153 194 268 305 324 363 373 395 432 484 489 528 556 600 603 621 636 711 774 819 820 838 948 975 1043 1052 1078 1103 1124 1181 1258 1263 1304 1348 1372 1384 1392 1407 1418 1431 1446 1501 2900 2945 2954 2989 3016 3033 3048 3055 3070 3193", "structure_Å": "C1 0.00 0.00 1.82; H2 -1.04 -0.34 1.82; H3 0.62 -0.55 2.54; N4 0.04 1.40 2.11; C5 1.25 1.92 2.75; H6 1.88 2.44 2.00; H7 0.99 2.62 3.56; H8 1.82 1.09 3.17; C9 -0.88 2.23 1.54; C10 -0.81 3.66 1.77; H11 0.02 4.09 2.34; N12 -2.00 4.43 2.04; C13 -3.34 3.89 1.86; H14 -3.33 2.82 2.08; H15 -4.01 4.44 2.55; C16 -1.85 5.71 2.32; H17 -2.73 6.28 2.63; H18 -0.85 6.12 2.42; H19 -2.02 6.76 0.56; Ni(s) 0.76 -0.67 0.08; Ni(s) -0.20 3.57 -0.22; Ni(s) -1.93 1.75 0.02; Ni(s) -4.34 4.21 0.12; Si(s) -1.23 7.85 -0.61; Ni(s) -2.82 6.19 -0.70"}}, "run_times": ["a search for a fragment's poses with the learned potential PET-MAD (91 atoms): 1,360 s on 16 vCPUs (Intel Xeon).", "a search for a step's saddles with the learned potential PET-MAD (91 atoms): 1,003 s on 16 vCPUs (AMD EPYC).", "rev-vdW-DF2 search for a saddle and its ends in our DFT code, with the learned potential PET-MAD choosing the steps, 2 runs (91 atoms): 344 to 672 s each on 16 vCPUs (AMD EPYC).", "rev-vdW-DF2 relaxation of a slab in our DFT code (72 atoms): 23 s on 16 vCPUs (AMD EPYC).", "rev-vdW-DF2 single point on a slab in our DFT code, with a search for lower electronic states, 3 runs (72 to 91 atoms): 17 to 442 s each on 16 vCPUs (AMD EPYC, Intel Xeon).", "r²SCAN+rVV10 single point on a slab in our DFT code, with a search for lower electronic states, 2 runs (72 to 91 atoms): 100 to 385 s each on 16 vCPUs (AMD EPYC, Intel Xeon).", "optB88-vdW single point on a slab in our DFT code, with a search for lower electronic states, 2 runs (72 to 91 atoms): 37 to 162 s each on 16 vCPUs (AMD EPYC, Intel Xeon).", "RPBE single point on a slab in our DFT code, with a search for lower electronic states, 2 runs (72 to 91 atoms): 30 to 101 s each on 16 vCPUs (AMD EPYC, Intel Xeon).", "searches for saddles and their ends with a learned potential, and not DFT (91 atoms): 16 s on one shared H100.", "rev-vdW-DF2 force constants of an adsorbate by finite differences in our DFT code, 4 runs (91 atoms): 383 to 634 s each on 16 vCPUs (AMD EPYC)."]}